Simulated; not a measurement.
{"formula": "MgNbPd6", "space_group": "P4/mmm", "property": "surface energy and work function", "of": {"face": "(1 0 1)", "termination": "half a plane of MgPd, with 2 Pd at 0.88 Å beneath it as cut"}, "method": {"name": "r²SCAN on a slab", "program": "dft", "known_error": "In our r²SCAN tests, work functions were 0.2 eV too low on average and up to 0.7 (37 faces of 16 crystals), and five elements' mean surface energies within 21% of measurement; compounds' are untested."}, "notes": ["The surface stress is rough: in our test on one face of a metal, it went from 0.8 to 1.9 N/m with the mesh and the thickness.", "The cut leaves half of one plane on each side, and a face that ends in a whole plane can have very different values.", "The slab is bare and stoichiometric. A learned potential (PET-OMat) chose its cut and starting positions, from which r²SCAN relaxed it. A reconstruction may have been missed, and no other thickness was tried."], "values": {"surface_energy_J_per_m2": 1.99, "work_function_eV": 4.28, "tensile_surface_stress_averaged_over_directions_N_per_m": 1.5, "outer_atoms_move_out_from_slab_middle_A": {"Mg": -0.17, "Pd": -0.12}}, "structure": {"cell": {"a": 3.944, "c": 7.827}, "sites": [["Mg", "1a", 0, 0, 0], ["Nb", "1b", 0, 0, 0.5], ["Pd", "1c", 0.5, 0.5, 0], ["Pd", "1d", 0.5, 0.5, 0.5], ["Pd", "4i", 0, 0.5, 0.2564]], "relaxed_in": "r²SCAN", "starting_structure": "a calculated one from the Open Quantum Materials Database", "slab": {"atoms": 48, "thickness_A": 10.6, "surface_cell": {"a": 7.89, "b": 8.76, "gamma": 90.0}}}, "ground_state": {"method": "r²SCAN", "program": "dft", "energy_above_hull_meV_per_atom": 0, "magnetic_order": "none"}, "notes_on_the_results": {"notes": ["The cut breaks 28.9 Pd–Pd (2.74 to 2.81 Å), 17.4 Mg–Pd (2.79 to 2.81 Å) and 11.6 Nb–Pd (2.74 to 2.79 Å) bonds per nm², for the two new faces together.", "Another cut of this face gives 1.96 J/m², as the mean of its two sides.", "Another cut of this face gives 1.97 J/m², as the mean of its two sides."]}, "run_times": {"this_property": ["The learned potential PET-OMat, first guess at the structure, which DFT may not use (8 atoms): 10 s on 4 vCPUs (AMD EPYC).", "The learned potential PET-OMat, screening and relaxations of candidate slabs, 3 runs (at most 112 atoms): from 20 s (1 face) to 2.0 min (13 faces) on 16 vCPUs, summing to 2.9 min.", "r²SCAN relaxation in a fixed cell, 5 runs (cell with vacuum): from 19 s (16 atoms, 100 k-points, 4 steps) to 3.0 min (48 atoms, 30 k-points, 6 steps) on 16 vCPUs (Intel Xeon), summing to 8.1 min.", "r²SCAN single point, 4 runs: from 27 s (8 atoms, 1,666 k-points) to 88 s (8 atoms, 1,862 k-points) on 4 vCPUs (Intel Xeon), summing to 3.1 min.", "r²SCAN single point, 6 runs: from 30 s (16 atoms, 1,064 k-points) to 3.2 min (48 atoms, 56 k-points, cell with vacuum) on 16 vCPUs (Intel Xeon), summing to 8.5 min.", "Together these used 5.4 vCPU-hours.", "These runs were for 5 cuts of its faces together."]}}